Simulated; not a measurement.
{"formula": "BaPtAg2", "space_group": "R3m", "property": "electric field gradients and quadrupole couplings", "method": {"name": "r²SCAN", "program": "dft", "known_error": "These runs use's own PAW data, which differ from the ground state's."}, "notes": ["The gradients are for atoms at rest. Vzz is the tensor's principal value of largest size. A coupling is the size of eQVzz/h, for the isotope's tabulated quadrupole moment Q (Stone, IAEA, INDC(NDS)-0833, 2021). A site's number counts its element's sites in the structure's order.", "Spin–orbit coupling is left out, which can move the gradients at and beside Pt. In our tests it moved some heavy elements' by next to nothing, and Bi's in Bi₂Se₃ by over half.", "We haven't compared a gradient at Pt with measurement, so the known error doesn't cover it."], "caution": "Some of these results are doubtful; see the notes after them.", "values": {"sites": {"Ba": {"Vzz_1e21_V_per_m2": -11.3, "asymmetry": 0.0, "isotope": "137Ba", "quadrupole_coupling_size_MHz": 64.5, "highest_NQR_line_MHz": 32.3}, "Pt": {"Vzz_1e21_V_per_m2": 24.9, "asymmetry": 0.0, "Vzz_axis": "along c"}, "Ag1": {"Vzz_1e21_V_per_m2": 13.0, "asymmetry": 0.0}, "Ag2": {"Vzz_1e21_V_per_m2": 15.3, "asymmetry": 0.0}}}, "structure": {"cell": {"a": 4.711, "c": 16.173}, "sites": [["Ba", "3a", 0, 0, 0], ["Pt", "3a", 0, 0, 0.1942], ["Ag", "3a", 0, 0, 0.5109], ["Ag", "3a", 0, 0, 0.8069]], "relaxed_in": "r²SCAN", "starting_structure": "a calculated one from the Alexandria database"}, "ground_state": {"method": "r²SCAN", "program": "dft", "energy_above_hull_meV_per_atom": 102, "magnetic_order": "none"}, "notes_on_the_results": {"notes": ["By Löwdin's projections in the DFT code, Pt's d orbitals hold 9.28 electrons, and dxy + dx²−y² − (dxz + dyz)/2 − dz² is −0.05, with z along the axis of Vzz. These counts move charge from anions to cations, so they compare only between sites with like neighbours, and to about 0.03 electron. A positive imbalance makes Vzz more positive, but uneven p orbitals, which aren't counted, often outweigh it.", "The gradient at Pt is what is left of large parts that cancel.", "At Ba, Ag1 and Ag2, a coarser mesh of k-points may change the gradient by up to a quarter, or by 0.04 × 10²¹ V/m² where it is small."]}, "run_times": {"this_property": ["r²SCAN single point with electric field gradients (4 atoms, 12,348 k-points): 4.4 min on 4 vCPUs (Intel Xeon).", "r²SCAN single point with electric field gradients on a coarser k-mesh as a check (4 atoms, 4,500 k-points): 2.0 min on 4 vCPUs (Intel Xeon).", "r²SCAN single point (4 atoms, 1,960 k-points): 66 s on 4 vCPUs (Intel Xeon).", "Together these used 30 vCPU-minutes."]}}